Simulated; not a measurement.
{"property": "migration barrier of a dopant or an impurity", "host": "YF3", "host_structure": "orthorhombic", "guest": "Ta", "defect": "interstitial Ta", "charge": 5, "unpaired_electrons": 0, "choice_of_charge": "A rough first look in r²SCAN tried the charges +5, +4, +3 and +2. This one was taken as the lowest of those over part of the gap. It needn't be the stable one at a given Fermi level.", "definition": "The highest point of the lowest path that was found on which the guest can travel without end in at least one direction, counted from the defect's lowest form (a form is a relaxed local minimum), at a fixed charge and spin. As for diffusion in equilibrium, the path needn't pass through that form, though a guest that starts there has to get out of it first. The guest may take a host atom's site while that atom stays beside it (within 3.3 Å for the lowest form, unless the path has a lower one, and about 4.6 Å on the way, or 0.3 Å more in the larger cell). It leaves out the energy to form the defect, and any trapping at others.", "method": "Plane-wave PAW DFT in our DFT code, on the host's r²SCAN lattice, with the supercell fixed and all atoms free. Forms were relaxed from many starts and joined by climbing-image elastic bands, in r²SCAN at 420 eV, in 64 sites with one mean-value k-point. The search then went on from its low forms and hops in 256 sites with the Γ point. In all it took 240 relaxations and 203 bands in r²SCAN. r²SCAN's barrier is from single points on the deciding structures, at 520 eV with one mean-value k-point. HSE06's adds to each of those the change from r²SCAN to HSE06 in the 64-site cell, where both relaxed the forms and the bands. HSE06 had no search of its own. The barrier has no spin polarisation. Single points at 420 eV, with the searches' k-points, then tested the lowest form and the highest saddle against r²SCAN's triplet and, if that lay under 2.5 eV above, against a start with opposite spins. Warnings about magnetism can come from those. A charged cell has a uniform background, and no correction, which would nearly cancel in a barrier. There is no zero-point, thermal, spin–orbit or added dispersion term.", "known_errors": "Against measured barriers of interstitials, r²SCAN missed 13 in covalent semiconductors, mostly silicon, by 0.11 eV on average (at worst 0.75 too low); 5 of H, Li and He in TiO₂, SnO₂ and In₂O₃ by 0.42 eV on average (at worst 1.15 too low); and 10 loosely measured ones, most in nitrides, by 0.43 eV on average (at worst 1.15 too low). HSE06 did about as well. None was of a halogen or in HfO₂, ZrO₂ or Al₂O₃, and a measured barrier can include trapping or be along a harder direction. The search can miss a lower form or path. A second one, with other random starts and twice the effort, moved 3 of 97 barriers by over 0.1 eV. VASP, on the same structures, came within 0.02 eV of 18 r²SCAN barriers of closed-shell defects in hosts with a gap, on average, and 0.11 at worst.", "doubts": ["Some of these results are doubtful; see the notes after them."], "migration_barrier_eV": {"r2SCAN": 1.53, "HSE06": 1.58}, "r2SCAN_barrier_is_for_travel": "along [0 1 0]", "directions": {"about": "These are r²SCAN's as relaxed, and those by extent count from form A. Directions and planes are in the conventional cell, and stand for their equivalents, which together may span more dimensions than one path does. All but the lowest had a lighter search, and so are upper bounds.", "r2SCAN_barriers_by_extent_of_travel_eV": {"along [0 1 0]": 1.53, "in all three dimensions": 1.81}}, "path": {"about": "Structures and energies here are r²SCAN's as relaxed, before the final single points, and energies count from form A. A letter stands for all of a form's copies by symmetry, and a hop may be taken either way. Up to five of the lowest forms are listed, with those on the path. Other atoms than those named may lie well off their sites.", "forms": {"A": {"r2SCAN_energy_eV": 0.0, "is": "Ta between the sites. Nearest to the guest are 8 F at 1.95 to 2.10 Å."}, "B": {"r2SCAN_energy_eV": 0.08, "is": "Ta between the sites. Nearest to the guest are 8 F at 1.90 to 2.08 Å."}, "C": {"r2SCAN_energy_eV": 0.1, "is": "Ta between the sites, with a displaced Y atom 3.2 Å from it. Nearest to the guest are 8 F at 1.92 to 2.17 Å."}, "D": {"r2SCAN_energy_eV": 0.13, "is": "Ta between the sites. Nearest to the guest are 8 F at 1.93 to 2.08 Å."}, "E": {"r2SCAN_energy_eV": 0.22, "is": "Ta between the sites. Nearest to the guest are 9 F at 1.91 to 2.17 Å."}, "F": {"r2SCAN_energy_eV": 0.23, "is": "Ta between the sites. Nearest to the guest are 8 F at 1.92 to 2.07 Å."}, "G": {"r2SCAN_energy_eV": 0.24, "is": "Ta between the sites. Nearest to the guest are 9 F at 1.96 to 2.20 Å."}, "H": {"r2SCAN_energy_eV": 0.71, "is": "Ta between the sites. Nearest to the guest are 8 F at 1.91 to 2.09 Å."}, "I": {"r2SCAN_energy_eV": 1.28, "is": "Ta 1.0 Å from a site of F, with a displaced F atom 1.9 Å from it. Nearest to the guest are 8 F at 1.87 to 2.05 Å."}, "J": {"r2SCAN_energy_eV": 1.38, "is": "Ta between the sites. Nearest to the guest are 8 F at 1.89 to 2.05 Å."}}, "hops": [{"hop": 1, "between": ["A", "G"], "largest_moves": "F by 0.9 Å", "r2SCAN_energies_along_it_eV": [0.0, 0.06, 0.2, 0.28, 0.24]}, {"hop": 2, "between": ["G", "D"], "largest_moves": "F by 1.2 Å", "r2SCAN_energies_along_it_eV": [0.24, 0.43, 0.32, 0.19, 0.13]}, {"hop": 3, "between": ["D", "B"], "largest_moves": "F by 1.6 Å, F by 1.3 Å, F by 1.1 Å and Ta by 0.7 Å", "r2SCAN_energies_along_it_eV": [0.13, 0.37, 0.69, 0.73, 0.8, 0.42, 0.14, 0.08]}, {"hop": 4, "between": ["B", "H"], "largest_moves": "Ta by 1.2 Å and F by 1.1 Å", "r2SCAN_energies_along_it_eV": [0.08, 0.19, 0.28, 0.31, 0.48, 0.71, 0.96, 0.82, 0.71]}, {"hop": 5, "between": ["H", "I"], "largest_moves": "F by 1.2 Å, F by 1.1 Å and Ta by 0.6 Å", "r2SCAN_energies_along_it_eV": [0.71, 0.92, 1.31, 1.33, 1.38, 1.53, 1.28], "is_the_highest": true}, {"hop": 6, "between": ["J", "I"], "largest_moves": "Y by 0.7 Å", "r2SCAN_energies_along_it_eV": [1.38, 1.38, 1.36, 1.33, 1.28]}, {"hop": 7, "between": ["B", "E"], "largest_moves": "F by 1.1 Å", "r2SCAN_energies_along_it_eV": [0.08, 0.13, 0.29, 0.25, 0.22]}, {"hop": 8, "between": ["E", "F"], "largest_moves": "F by 0.7 Å, F by 0.5 Å and Ta by 0.4 Å", "r2SCAN_energies_along_it_eV": [0.22, 0.24, 0.28, 0.25, 0.23]}, {"hop": 9, "between": ["F", "A"], "largest_moves": "F by 0.9 Å and Ta by 0.5 Å", "r2SCAN_energies_along_it_eV": [0.23, 0.25, 0.32, 0.34, 0.27, 0.14, 0.04, 0.0]}], "a_sequence_of_hops_that_repeats": [1, 2, 3, 4, 5, 6, 6, 5, 4, 7, 8, 9], "at_the_highest_saddle": "Nearest to the guest are 7 F at 1.86 to 2.01 Å.", "in_HSE06": "Its value is from another path than this one, which comes close in r²SCAN."}, "r2SCAN_as_relaxed_by_sites_in_the_supercell_eV": {"64": 1.73, "256": 1.53}, "structures": {"about": "The cells are the host's r²SCAN ones. The atoms are those within 4.5 Å of the guest, in Å from it, as r²SCAN relaxed them. The saddle needn't lie beside the lowest form.", "space_group": "Pnma (62)", "conventional_cell_ang": [[6.374, 0.0, 0.0], [0.0, 6.862, 0.0], [0.0, 0.0, 4.377]], "supercell_ang": [[12.748, 0.0, -8.754], [-12.748, 0.0, -8.754], [0.0, 13.723, 8.754]], "lowest_form": ["Ta 0.00 0.00 0.00", "F 0.05 1.93 -0.28", "F -1.51 -0.26 -1.22", "F 0.60 0.52 1.79", "F -0.84 -1.46 1.00", "F 1.94 0.28 -0.12", "F 0.91 -1.72 -0.42", "F -1.69 0.74 0.86", "F 0.53 0.32 -2.00", "Y 0.83 -1.89 -2.62", "F -1.17 -2.74 -1.54", "Y 2.33 2.30 0.78", "F 2.42 -1.43 1.84", "Y -2.84 -1.87 -0.16", "Y -1.21 2.11 -2.41", "F -1.28 -0.24 3.18", "Y 0.51 -1.70 3.05", "Y -1.35 2.06 2.74", "F 0.62 3.08 1.99", "F 2.91 -1.54 -2.10", "F 3.07 2.02 -1.47", "F -3.21 1.93 -1.46", "F 0.80 3.12 -2.41", "F -2.41 3.14 0.94", "Y 3.84 -1.42 0.09", "F 0.73 -3.62 1.84", "F 4.04 0.75 0.86", "F -0.63 -1.37 -3.97", "F -4.33 -0.23 -0.22", "F -2.46 0.61 -3.55", "F -3.58 -1.52 1.97", "F -1.40 -2.86 3.06", "F -1.32 4.04 -1.34"], "highest_saddle": ["Ta 0.00 0.00 0.00", "F -1.71 0.14 -0.73", "F -0.01 -1.69 -0.97", "F -1.05 -0.89 1.38", "F 1.02 1.24 1.12", "F 1.66 0.03 -1.02", "F 1.27 -1.12 1.09", "F -0.01 1.72 -1.05", "F -1.57 1.28 1.64", "Y 0.36 0.14 3.18", "F -1.76 -1.06 -2.69", "Y -0.28 0.78 -3.30", "Y 3.37 0.10 0.67", "F -0.68 -3.35 0.83", "Y -3.46 0.20 0.68", "F -2.98 -1.95 -0.11", "F -0.72 3.54 0.65", "F -2.19 1.56 -2.57", "F 0.08 -2.08 3.14", "Y 1.48 -3.47 0.12", "F 3.13 2.17 -0.17", "F 1.15 -0.91 -3.53", "F 3.26 -2.00 -0.14", "F 2.49 0.16 2.92", "F -3.11 2.29 -0.16", "F 0.14 2.34 3.10", "F 1.68 1.55 -3.21", "Y 1.51 3.74 0.08", "Y -1.83 -3.27 -1.68", "Y -1.85 3.63 -1.51"]}, "notes_on_the_results": {"doubts": ["The lowest form's or the saddle's largest moves, in the smaller cell and then in HSE06, add up to over 0.8 Å, so HSE06's value is less sure."]}, "warnings_in_any_run_including_those_set_aside": {"cutoff_below_recommended": "The cutoff of 420 eV is below the recommended 500 eV.", "changed_orbitals": "An atom's p, d or f electrons moved to other orbitals or atoms between two SCF runs.", "neb_end_point": "The last end point has a residual force of 1.34 eV/Å, so the barrier from this end point is underestimated.", "neb_electronic_states": "The barrier may be based on energies from two different electronic states.", "barrier_in_doubt": "The path is highest at an end point, so it has no barrier, to the accuracy of force_tolerance."}, "run_times": ["a first look at one charge, with several r²SCAN relaxations side by side, in our DFT code (65 atoms): 255 s on 16 vCPUs (AMD EPYC).", "a stretch of the search, which is many r²SCAN relaxations and elastic bands, in our DFT code, 5 runs (65 to 257 atoms): 3,435 to 6,446 s each on 16 vCPUs (AMD EPYC).", "r²SCAN single point, in our DFT code, 2 runs (65 atoms): 15 s each on 16 vCPUs (AMD EPYC).", "r²SCAN single point, at the higher cutoff and on the finer mesh, in our DFT code, 7 runs (257 atoms): 76 to 109 s each on 16 vCPUs (AMD EPYC).", "relaxations in r²SCAN and then in HSE06, in our DFT code, 3 runs (65 atoms): 46 to 58 s each on 16 vCPUs (AMD EPYC).", "elastic bands in r²SCAN and then in HSE06, with their ends' relaxations, in our DFT code, 4 runs (65 atoms): 219 to 383 s each on 16 vCPUs (AMD EPYC).", "HSE06 single point, in our DFT code (65 atoms): 33 s on 16 vCPUs (AMD EPYC).", "r²SCAN single points that test a closed shell against spin-polarised states, in our DFT code, 3 runs (65 to 257 atoms): 41 to 199 s each on 16 vCPUs (AMD EPYC)."]}